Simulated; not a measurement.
{"formula": "Zr", "space_group": "P6_3/mmc", "property": "dilute substitutional solute", "of": {"solute": "Te"}, "method": {"name": "r²SCAN supercell, relaxed in a fixed cell and corrected for its strain", "program": "dft", "known_error": "In pure non-magnetic metals, plain r²SCAN missed 22 measured heats of solution by 0.13 eV on average and up to 0.5, 32 changes of volume by 0.6 Å³ and up to 3.8, with transition metals' the worst, and 18 bindings with a vacancy by 0.07 eV and up to 0.2, and all three heats at saturation were 0.3 to 0.7 eV too high."}, "notes": ["One atom of Te took the place of one of Zr in a supercell of 48 atoms that repeats every 10.3 Å, and the atoms were relaxed in the fixed cell.", "No site between the atoms was calculated. Each relaxation kept its starting symmetry, so a lower form with less would have been missed. Zero-point motion and the entropy of vibrations are left out."], "values": {"replaces": "Zr", "heat_of_solution_from_its_element_eV": -1.25, "heat_of_solution_at_saturation_eV": 1.06, "change_of_volume_Å3_per_solute_atom": -4.6, "strongest_binding_with_a_neighbouring_vacancy_eV": 0.44}, "structure": {"cell": {"a": 3.246, "c": 5.153}, "sites": [["Zr", "2c", "1/3", "2/3", 0.25]], "relaxed_in": "r²SCAN", "starting_structure": "a measured one from the Crystallography Open Database"}, "ground_state": {"method": "r²SCAN", "program": "dft", "energy_above_hull_meV_per_atom": 12, "magnetic_order": "none"}, "notes_on_the_results": {"notes": ["Its heat of solution is −1.25 eV, counted from trigonal Te (space group P3_121), so dissolving it gives off heat. At saturation the heat is 1.06 eV, with a chemical potential, counted from the element at 0 K, of −2.31 eV for Te, in equilibrium with solid Zr₃Te from the Materials Project. The higher that is, the less dissolves.", "Relaxing moves the nearest atoms: 12 Zr by 0.02 Å inwards on average. By the cell's stress and the host's bulk modulus, each atom of Te would shrink the crystal by 4.6 Å³, or 20% of a mean atom's volume. No moment was put on the solute.", "Its binding energy with a vacancy of Zr at 3.19 Å is 0.44 eV, so they attract. There the Te moves 0.03 Å towards the empty site. With other neighbours it is 0.35 eV for Zr at 3.25 Å. Each is counted from the solute and the vacancy in cells of their own, with every cell corrected for its strain.", "The remaining notes are on the crystal's structure and ground state.", "r²SCAN puts another form of this element lower, and its energy above the hull is measured from that."]}, "run_times": {"this_property": ["Choice of a supercell: 3 s on 16 vCPUs (AMD EPYC).", "r²SCAN single point, 3 runs (2 atoms, 3,600 k-points): 5 to 8 s each on 4 vCPUs (AMD EPYC), summing to 20 s.", "r²SCAN single point, 8 runs: from 72 s (48 atoms, 3×3×3 k-mesh, spin-polarised) to 4.0 min (47 atoms, 150 k-points) on 16 vCPUs (AMD EPYC), summing to 19 min.", "r²SCAN relaxation in a fixed cell, 8 runs (3×3×3 k-mesh): from 42 s (48 atoms, 4 steps) to 1.7 min (47 atoms, 6 steps) on 16 vCPUs (AMD EPYC), summing to 8.2 min.", "Together these used 7.3 vCPU-hours.", "Its runs, timed or not, include those on the perfect crystal, but not any shared ones behind its elements' energies and its competing phases."]}}